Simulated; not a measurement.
{"defect": "a dangling bond on Ge, backed by two Si and one Ge", "passivant": "N in place of the Ge", "place": "0.9 Å into the Si₀.₂₅Ge₀.₇₅ from interface 1, relaxed Si₀.₂₅Ge₀.₇₅(001) under SiO₂", "stack": "SiO₂ on relaxed Si₀.₂₅Ge₀.₇₅(001)", "series": ["one dangling bond's passivants (at H106, a dangling bond on Ge, backed by two Si and one Ge) in a stack of SiO₂ on relaxed Si₀.₂₅Ge₀.₇₅(001), by the passivant", "N in place of the Ge on the dangling bonds in a stack of SiO₂ on relaxed Si₀.₂₅Ge₀.₇₅(001)", "N in place of the X (X is the site's own atom), at the dangling bond that H106 leaves in a stack of SiO₂ on relaxed Si₀.₇₅Ge₀.₂₅(001), and in stacks of the same bonding, by the channel's share of Ge"], "model": "The clean cell has 212 atoms and is 11.2 × 11.2 Å in the plane. It repeats 18 Å of Si₀.₂₅Ge₀.₇₅ and 12 Å of amorphous SiO₂, with no vacuum. In the plane the Si₀.₂₅Ge₀.₇₅ has r²SCAN's lattice constant (a = 5.611 Å). The alloy is ordered, but its atoms that bond to the film's anions are all Si, and those that bear H are Ge. Its band edges are those of a 16-atom cell of another order, which in r²SCAN lay within 0.06 eV (about 10% of the gap) of the mean of six random 64-atom ones. The film is one small, fully bonded network of about 2.2 g/cm³, which stands in for the glass. The channel's atoms with one, two and three bonds to O number 5, 2 and 1 at interface 1, and 4, 3 and 2 at interface 2. The cell has the bonds of a model of SiO₂ on relaxed Si₀.₅Ge₀.₅(001). That is one of 48 networks that were annealed by switching bonds under a model of springs, with four H atoms on chosen sorts of site. The learned potential PET-MAD relaxed the lowest, and r²SCAN chose among eight for a low energy, a clean gap, a small field in the channel and a usual density. The cell was aged until 47 anneals and pushes with PET-MAD proposed nothing that r²SCAN put 0.01 eV lower. r²SCAN then relaxed its atoms and its period. A real interface has many local structures, and this is only one. The alloy's order has two planes of pure Ge and two of half Ge in turn, which a trend with depth will follow.", "method": "Plane-wave PAW DFT in our DFT code, with waves that fade out about a cutoff of 510 eV and end at 561, the one k-point (¼, ¼, ¼) and 0.01 eV of Gaussian smearing. The meta-GGA r²SCAN and the screened hybrid HSE06 each relaxed all the atoms, at a fixed lattice. The learned potential PET-MAD, which knows no charge, relaxed 10 starts of the bare defect and 17 with the passivant, and proposed their forms. Rough neutral single points, and then the relaxed states' orbitals, suggested which charges could be stable with the Fermi level between about -1.6 and 2.5 eV on HSE06's scale below. No charge past ±4 was tried, nor past ±2 in a cell that differs from the clean one only by an O atom or an added H. r²SCAN relaxed the likeliest forms, and any that were built by rule, with the charge +1, 0 or −1 when bare and +1, 0, −1 or −2 with the passivant. HSE06 relaxed the lowest of them, and further starts. Each charge's lowest state was then solved again with a free spin and a search for lower electronic states. A charge counts only if it stays at the defect, and its periodic images are removed by this study's own solution of Komsa and Pasquarello's model for layered dielectrics. The single points are only of the charges that HSE06 holds. So small a cell can't show a shallow level. A layer's band edges are calculated apart, in the same functional on a k-mesh, and lined up by the potential at its inner atoms. They are the bulk material's, and lack a thin layer's confinement, though a monolayer's are those of the lone sheet. A crystal's have r²SCAN's shift from spin–orbit coupling, which nothing else has, and a glass's lie in the tails of its bands. No energy has vibrations or temperature.", "known_errors": "Against 10 measured activation energies of H₂'s reaction with dangling bonds and of the H's loss, with zero-point terms, HSE06 was 0.35 eV off on average (16% of their size). That missed our marks, but beat predicting no change between like cases. The others' mean misses were: HISS 0.36 eV (17%), r²SCAN 0.39 eV (18%). At the Si and Ge of a channel, its barriers counted from H₂ in the gas were on average 0.33 eV too low (21%), and its energies to free an H atom 0.48 eV too high (18%). Some of the measured barriers count from H₂ dissolved in the oxide, which could move that first error by 0.1 eV (6%) either way. Those are all in Si, SiGe, SiC or SiO₂, and no other material's, passivant's or step's energy was checked. r²SCAN's anharmonic X–H stretches were on average 2.6% from 12 measured ones, some of them on free surfaces. That failed our check, as it did no better between like cases than predicting no change. Against 10 measured levels of dangling bonds at Si and SiC under SiO₂, HSE06 was 0.58 eV off on average (28% of the gap). That failed our check, as it did no better between like cases than predicting no change. On Si its +1/0 levels were on average 0.31 eV too low (28%), and its 0/−1 levels 0.13 eV too high (12%). On SiC those of a C adatom over a second-layer C, which may not be the measured centre, were 2.01 eV too high (62%). Against 46 measured levels of main-group defects in bulk crystals, placed in the middle of such stacks' channels, HSE06 gave a value for 43, and was 0.13 eV off on average (7% of the gap). That missed our marks, but beat predicting no change between like cases. Against 24 measured levels of transition metals placed likewise, HSE06 was 0.18 eV off on average (13% of the gap). That passed our check. Against 9 measured levels in insulators, which are less surely assigned, HSE06 gave a value for 7, and was 0.54 eV off on average (8% of the insulator's calculated gap), mostly too low. That missed our marks, but beat predicting no change between like cases. Against 36 measured valence offsets at insulators, HSE06 was 0.73 eV off on average (36% of their size), mostly too low. That missed our marks, but beat predicting no change between like cases. HSE06's isotropic hyperfine couplings were a median of 22% from 9 measured ones. That missed our marks, but beat predicting no change between like cases. This stack's HSE06 barrier for electrons from Si₀.₂₅Ge₀.₇₅ into amorphous SiO₂, as a mean over its interfaces, is 0.81 eV (26%) under one laboratory's measurement. A 4×4 k-mesh moved r²SCAN's formation energies of seven defects by up to 0.03 eV (about 1%) in a stack on Si that is 12 Å wide, and a Si vacancy's by 0.18 eV (about 5%) in one of 11 Å. The search for forms had one round unless the method says two, and it can miss a lower one, above all in a glass. After one round, a harder search put some charge over 0.1 eV lower in r²SCAN in 18 of 70 random defects, by 0.55 eV on average (19% of those formation energies) and up to 1.3. After two, a third round did so in 8 of 50 others, by 0.47 eV on average (23% of those formation energies) and up to 1.0. A state with fewer than two unpaired electrons had our DFT code's light search for lower electronic states, and its standard one lowered none of 180 such states. In 139 defects, VASP's r²SCAN levels on the same structures differed by 0.02 eV on average (0.8% of the first layer's HSE06 gap). In 73 cases drawn at random, a wider search from another seed found a passivated form over 0.1 eV lower in r²SCAN for 21, by up to 3.44 eV (74% of its binding energy). In 69 cases, VASP's r²SCAN binding energy on the same structures differed by 0.03 eV on average (0.5%).", "notes": ["At a level outside the gap of Si₀.₂₅Ge₀.₇₅, one of the two charges would in time give its carrier to those bands. It stays at the defect here, since this thin cell's gap is wider or its own atoms hold it."], "conventions": "Edges, levels and orbitals count from each functional's own valence edge of Si₀.₂₅Ge₀.₇₅, where that layer comes nearest to the bare defect. A built-in field makes that edge vary with depth, which moves any energy that changes the charge. A binding energy is what it takes to remove the passivant, and a reaction energy is negative where passivation gives energy off. A solid element has its r²SCAN structure, a dense k-mesh, and no spin unless it's Cr, Mn, Fe, Co or Ni. An energy at an edge or at mid-gap has the Fermi level there in Si₀.₂₅Ge₀.₇₅, and each defect in its lowest held charge. Atoms keep their numbers in the clean stack, added ones follow those, and z runs across the layers. Each near atom is at its periodic image nearest the defect, so a bond may cross the cell's edge. An IAO charge is an atom's charge in our DFT code's intrinsic atomic orbitals.", "band_edges_eV": {"HSE06": {"Si₀.₂₅Ge₀.₇₅": {"valence": 0.0, "conduction": 0.83}, "amorphous SiO₂": {"valence": -4.35, "conduction": 3.12}}, "HISS": {"Si₀.₂₅Ge₀.₇₅": {"valence": 0.0, "conduction": 1.11}, "amorphous SiO₂": {"valence": -4.92, "conduction": 3.62}}, "TASK": {"Si₀.₂₅Ge₀.₇₅": {"valence": 0.0, "conduction": 0.82}, "amorphous SiO₂": {"valence": -4.1, "conduction": 4.4}}, "r²SCAN": {"Si₀.₂₅Ge₀.₇₅": {"valence": 0.0, "conduction": 0.48}, "amorphous SiO₂": {"valence": -3.72, "conduction": 2.64}}, "G₀W₀ from HSE06, in the bulk crystal, on HSE06's scale, with no like correction to the defect's levels": {"known_error": "G₀W₀'s edges aren't shown to be better than the hybrids'. It has no vertex terms or vibrations, its gap of Si is 1.41 eV, or 26% over the 1.12 measured at room temperature, and a start from r²SCAN made seven crystals' gaps 6 to 15% narrower.", "Si₀.₂₅Ge₀.₇₅": {"valence": -0.53, "conduction": 0.48}}}, "reaction_energy_at_mid-gap_eV": {"exchanging atoms with N₂ molecules and Ge": {"HSE06": -0.25, "HISS": -0.34, "r²SCAN": -0.3}}, "effect on the gap of Si₀.₂₅Ge₀.₇₅": {"bare, it has a deep level in the gap; with the passivant, it is neutral across the gap": ["HSE06", "r²SCAN"], "bare, it has a deep level in the gap; with the passivant, it has a deep level in the gap": ["HISS", "TASK"]}, "lowest_held_charges_as_the_Fermi_level_rises_through_that_gap": {"bare": {"HSE06": ["0", "−1"], "HISS": ["0", "−1"], "TASK": ["0", "−1"], "r²SCAN": ["0", "−1"]}, "passivated": {"HSE06": ["0"], "HISS": ["0", "−1", "−2"], "TASK": ["0", "−1", "−2"], "r²SCAN": ["0"]}}, "charge_transition_levels_eV": {"bare": {"+1/0": {"HSE06": -0.44, "HISS": -0.37, "TASK": -0.68}, "0/−1": {"HSE06": 0.22, "HISS": 0.5, "TASK": 0.06, "r²SCAN": 0.01}}, "passivated": {"0/−1, which are never the lowest together in HSE06": {"HSE06": 0.9, "HISS": 1.03, "TASK": 0.6, "r²SCAN": 0.58}, "0/−2": {"HSE06": 0.86, "HISS": 1.04, "TASK": 0.67, "r²SCAN": 0.58}, "−1/−2, which are never the lowest together in HSE06": {"HSE06": 0.82, "HISS": 1.05, "TASK": 0.74, "r²SCAN": 0.58}}}, "agreement_of_the_functionals": {"all_give_the_reaction_with_the_elements_one_sign": true}, "bare_at_mid-gap_in_HSE06": [{"charge": "−1", "net_spin_moment_mu_B": 0, "atoms": [{"atom": "Ge102", "bonds_angstrom": {"Si105": 2.449, "Si94": 2.455, "Ge91": 2.536}, "bond_angles_degrees": [95.0, 96.8, 103.3], "iao_charge": -0.31, "iao_charge_in_the_clean_stack": -0.05}], "largest_move_of_a_host_atom_angstrom": {"within 5 Å": 0.46, "beyond": 0.05}, "localised_orbitals": [{"eV": -0.25, "spin": "both", "filling": 1.0, "share_on_the_near_atoms": 0.53, "largest_shares": {"Ge102": 0.3, "Si94": 0.07}}], "included_correction_for_periodic_images_eV": 0.04}], "passivated_in_HSE06": [{"charge": "0", "net_spin_moment_mu_B": 0, "atoms": [{"atom": "N213", "bonds_angstrom": {"Si105": 1.765, "Si94": 1.796, "Ge91": 2.055}, "bond_angles_degrees": [114.9, 115.3, 124.7], "iao_charge": -0.97}], "new_bonds_angstrom": {"Ge91–N213": 2.05, "Si94–N213": 1.8, "Si105–N213": 1.77}, "largest_move_of_a_host_atom_angstrom": {"within 5 Å": 0.8, "beyond": 0.33}, "included_correction_for_periodic_images_eV": 0.0, "near_atoms_angstrom": {"N213": [0.0, 0.0, 0.0], "Si105": [-0.63, 0.73, 1.48], "Si94": [-0.9, -1.18, -1.02], "Ge91": [1.41, 1.12, -1.0], "O143": [-1.74, 1.82, 1.08], "O209": [0.51, 1.58, 2.25], "O150": [-1.41, -0.16, 2.63], "Ge85": [-2.46, -0.03, -2.51], "Si101": [-2.14, -2.84, 0.16], "O158": [2.78, 0.49, 2.36], "Ge88": [0.26, 2.56, -2.68], "Ge86": [0.35, -2.8, -2.45], "Si103": [-2.47, 2.92, 0.16], "Si113": [2.04, 1.89, 2.63], "O212": [-0.95, -3.56, 1.06], "Ge81": [3.04, -0.24, -2.42], "Si99": [2.42, 3.19, 0.02]}}, {"charge": "−1", "net_spin_moment_mu_B": 1, "atoms": [{"atom": "N213", "bonds_angstrom": {"Si105": 1.666, "Si94": 1.673}, "bond_angles_degrees": [140.8], "iao_charge": -1.09}, {"atom": "Ge91", "bonds_angstrom": {"Si99": 2.434, "Ge88": 2.451, "Ge81": 2.491}, "bond_angles_degrees": [91.8, 106.2, 120.7], "iao_charge": -0.03, "iao_charge_in_the_clean_stack": -0.08}], "new_bonds_angstrom": {"Si94–N213": 1.67, "Si105–N213": 1.67}, "largest_move_of_a_host_atom_angstrom": {"within 5 Å": 0.62, "beyond": 0.43}, "hirshfeld_spins": {"Ge91": 0.37, "N213": 0.14, "Si99": 0.08, "Ge81": 0.07}, "hyperfine_couplings_MHz": [{"atom": "Ge91", "isotope": "Ge-73", "isotropic": -249.2, "principal_values": [-284.3, -233.0, -230.5]}, {"atom": "N213", "isotope": "N-14", "isotropic": 34.7, "principal_values": [27.2, 27.6, 49.4]}, {"atom": "Ge81", "isotope": "Ge-73", "isotropic": -26.9, "principal_values": [-32.0, -24.9, -23.8]}, {"atom": "Si99", "isotope": "Si-29", "isotropic": -6.3, "principal_values": [-25.6, 2.9, 3.8]}], "localised_orbitals": [{"eV": 0.22, "spin": "up", "filling": 1.0, "share_on_the_near_atoms": 0.53, "largest_shares": {"Ge91": 0.31, "N213": 0.12, "Si99": 0.08, "Ge81": 0.07}}, {"eV": 1.18, "spin": "down", "filling": 0.0, "share_on_the_near_atoms": 0.4, "largest_shares": {"Ge91": 0.22, "N213": 0.09, "Si99": 0.07, "Ge81": 0.06}}], "included_correction_for_periodic_images_eV": 0.05}, {"charge": "−2", "net_spin_moment_mu_B": 0, "atoms": [{"atom": "N213", "bonds_angstrom": {"Si105": 1.636, "Si94": 1.646}, "bond_angles_degrees": [152.0], "iao_charge": -1.15}], "new_bonds_angstrom": {"Si94–N213": 1.65, "Si105–N213": 1.64}, "largest_move_of_a_host_atom_angstrom": {"within 5 Å": 0.67, "beyond": 0.51}, "localised_orbitals": [{"eV": 0.53, "spin": "both", "filling": 1.0, "share_on_the_near_atoms": 0.48, "largest_shares": {"Ge91": 0.3, "N213": 0.12, "Si99": 0.08, "Ge81": 0.07}}], "included_correction_for_periodic_images_eV": 0.13}], "charges_tried_and_not_held_with_the_passivant": {"HSE06": {"+1": "a hole lay in the stack's own filled states, wholly or in part"}, "r²SCAN": {"+1": "a hole lay in the stack's own filled states, wholly or in part"}}, "run_times": ["r²SCAN relaxation in our DFT code, 4 runs (211 to 212 atoms): 55 to 220 s each on 16 vCPUs (AMD EPYC).", "search of the defect's forms with the learned potential PET-MAD, 2 runs (211 atoms): 167 to 176 s each on 16 vCPUs (AMD EPYC).", "r²SCAN single point with a search for lower states in our DFT code, 4 runs (211 to 212 atoms): 135 to 309 s each on 16 vCPUs (AMD EPYC).", "r²SCAN rough single points on the proposed forms in our DFT code, 3 runs (211 atoms): 21 to 103 s each on 16 vCPUs (AMD EPYC).", "HSE06 relaxation in our DFT code, 3 runs (211 to 212 atoms): 237 to 412 s each on 16 vCPUs (AMD EPYC).", "HSE06 single point with a search for lower states in our DFT code, 2 runs (211 to 212 atoms): 38 to 40 s each on one H200.", "HSE06 relaxation in our DFT code (211 atoms): 30 s on one H200.", "HSE06 single point with a search for lower states in our DFT code, 5 runs (211 atoms): 38 to 42 s each on one H100.", "HISS single point with a search for lower states in our DFT code, 6 runs (211 to 212 atoms): 52 to 76 s each on one H100.", "HISS single point with a search for lower states in our DFT code (211 atoms): 64 s on one H200.", "TASK single point with a search for lower states in our DFT code, 4 runs (211 to 212 atoms): 130 to 435 s each on 16 vCPUs (AMD EPYC).", "r²SCAN relaxation in our DFT code, 11 runs (211 to 212 atoms): 12 to 23 s each on one H100.", "r²SCAN single point with a search for lower states in our DFT code, 3 runs (211 atoms): 12 to 14 s each on one H100.", "HSE06 relaxation in our DFT code, 4 runs (211 atoms): 15 to 28 s each on one H100.", "TASK single point with a search for lower states in our DFT code, 3 runs (211 atoms): 13 to 15 s each on one H100."]}